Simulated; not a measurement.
{"formula": "C3H5CdNO2S", "space_group": "P2_12_12_1", "property": "effective masses", "method": {"name": "r²SCAN+rVV10 without spin–orbit coupling or phonons, as the bare bands' conductivity masses, averaged over each edge's carriers at 300 K", "program": "The DFT code and BoltzTraP2 26.3.1", "known_error": "In our tests against HSE06 with spin–orbit coupling, r²SCAN's mean masses were 8% off for the electrons of 12 semiconductors and 13% off for the holes of nine, which were mostly too light."}, "notes": ["A carrier's mass is the harmonic mean over directions.", "The distance to the next band is the least at one k-point, among the states within 0.1 eV of the edge.", "Coordinates of k are in the reciprocal axes of the conventional cell.", "The remaining notes are on the crystal's structure and ground state.", "The gap in r²SCAN+rVV10 is typically 20 to 30% too narrow, by our tests."], "structure": {"cell": {"a": 5.583, "b": 9.466, "c": 9.488}, "sites": [["N", "4a", 0.0506, 0.007, 0.4244], ["H", "4a", 0.0048, 0.3983, 0.4532], ["H", "4a", 0.0158, 0.4659, 0.1667], ["H", "4a", 0.0678, 0.4905, 0.6116], ["H", "4a", 0.1466, 0.6979, 0.0739], ["H", "4a", 0.1955, 0.065, 0.3944], ["Cd", "4a", 0.1472, 0.8374, 0.5919], ["C", "4a", 0.0476, 0.6429, 0.8623], ["C", "4a", 0.1251, 0.6011, 0.0115], ["C", "4a", 0.1302, 0.4696, 0.5048], ["O", "4a", 0.1128, 0.0737, 0.6987], ["O", "4a", 0.1647, 0.745, 0.8099], ["S", "4a", 0.1305, 0.6351, 0.4042]], "relaxed_in": "r²SCAN+rVV10", "starting_structure": "a measured one from the Crystallography Open Database"}, "values": {"electron_mass_mₑ": 1.1, "electron_masses_by_direction_mₑ": {"along a": 0.57, "along b": 1.9, "along c": 2.6}, "electron_density_of_states_mass_mₑ": 1.6, "effective_density_of_conduction_states_at_300_K_per_cm3": 5e+19, "conduction_bottom_at": "Γ", "distance_to_the_next_conduction_band_eV": 0.22, "hole_mass_mₑ": 1.3, "hole_masses_by_direction_mₑ": {"along a": 0.67, "along c": 2.7, "along b": 2.9}, "hole_density_of_states_mass_mₑ": 2.4, "effective_density_of_valence_states_at_300_K_per_cm3": 9.6e+19, "valence_top_at": "near k = (0.49, 0, 0)", "distance_to_the_next_valence_band_eV": 0.0}, "ground_state": {"method": "r²SCAN+rVV10", "program": "dft", "energy_above_hull_meV_per_atom": 152, "magnetic_order": "none"}, "run_times": {"this_property": ["r²SCAN+rVV10 single point with band energies, 7 runs (52 atoms, 24 k-points): from 10 s (bands at 2 k-points) to 1.9 min (bands at 320 k-points) on 16 vCPUs (AMD EPYC), summing to 8.3 min.", "BoltzTraP2, band interpolation and Boltzmann transport (52 atoms, 8 bands, 604 irreducible k-points): 13 s on 4 vCPUs (AMD EPYC).", "Together these used 2.2 vCPU-hours."]}}